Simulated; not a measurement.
{"formula": "SrLaN2", "space_group": "C2/m", "property": "magnetic moments under pressure", "method": {"name": "r²SCAN, from cells of slightly less and more volume with the shape and atoms relaxed, at 0 K", "program": "dft", "known_error": "In our tests of r²SCAN on three strongly magnetic metals, the net moment's fall with pressure was within 12% of the measured one in two of them, but three times too small in YFe₂, and in 29 crystals whose d ln m/d ln V was 1 or more, another meta-GGA found no magnetic order in half, and typically differed by a factor of two in the rest."}, "caution": "Some of these results are doubtful; see the notes after them.", "structure": {"cell": {"a": 12.875, "b": 3.727, "c": 6.627, "beta": 92.62}, "sites": [["Sr", "4i", 0.1293, 0, 0.4124], ["La", "4i", 0.3595, 0, 0.1129], ["N", "4i", 0.24, 0, 0.7769], ["N", "4i", 0.4759, 0, 0.4081]], "relaxed_in": "r²SCAN", "starting_structure": "a calculated one, made by putting other elements into a structure from the Materials Project or the Crystallography Open Database and relaxing it with the learned potential PET-OMat"}, "values": {"log_moment_slope_with_log_volume": null, "hydrostatic_bulk_modulus_GPa": 46.2}, "ground_state": {"method": "r²SCAN", "program": "dft", "energy_above_hull_meV_per_atom": 43, "magnetic_order": "ferrimagnetic"}, "notes_on_the_results": {"notes": ["With 2% less and more volume (steps of 0.02 in ln V), and the shape and atoms relaxed, in the same magnetic order, the pressure changes by +0.93 and −0.92 GPa, which is a bulk modulus of 46.2 GPa. Each 1% of volume changes a by 0.30%, b by 0.16% and c by 0.56%, and the angles too.", "The integral of the spin density's size, which is 0.10 μB per atom, changes by −6.50% when squeezed and by +3.93% when stretched, but some spins turn over, so no slope is given.", "Its elastic constants give a hydrostatic bulk modulus of 42.8 GPa instead, so the modulus and any slopes are rough.", "The remaining notes are on the crystal's structure and ground state.", "DFT often gives a metal weak moments that the real one lacks, so this one's may not be real.", "The ground state's bands, in r²SCAN, touch or overlap only slightly, and that functional can close a real gap."]}, "run_times": {"this_property": ["r²SCAN relaxation in a fixed cell, 9 runs (8 atoms, 600 k-points, spin-polarised): from 38 s to 2.0 min (both of those: 6 steps) on 16 vCPUs, summing to 10 min."]}}